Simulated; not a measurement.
{"material": "amorphous SiO₂/largely crystalline HfO₂ with an oxide layer of 75% Ga and 25% Ti", "family": "dipole layers between amorphous silica and largely crystalline hafnia", "design": {"dopant": "Ga", "codopant": "Ti", "share": 25}, "added_cations_1e14_per_cm2": {"Ga": 5.44, "Ti": 1.81}, "method": "Learned potentials made this structure. NEP89 quenched the two films, and PET-MAD relaxed them, and then, with every mass set to 25 u, melted the middle of the stack at 5000 K, held it at 3200 K for 4.5 ps, cooled it to 1400 K in 9 ps and then to 100 K, and relaxed it. r²SCAN at 500 eV (PAW, Γ point, dipole correction) then relaxed it for up to 12 steps, towards 0.12 eV/Å. Atoms tagged 0 stayed where the potentials put them, and those tagged 2 moved as one body. The undoped stacks' and crystalline oxides' values were calculated beforehand in the DFT code, with the same PAW files. A threshold shift is the vacuum step of a blank, which is the same stack with a layer of HfO₂, less this stack's.", "check_against_measurements": "This method missed its check: for six elements, differences between mean shifts were 0.32 V off, where 0.25 was allowed and predicting no change gives 0.44. That supports a large change's direction, and not its size. The other quantities are unchecked. No measured shift was compared for Ga. Measured with Ti alone, in other stacks: about +0.25 V for 1 nm of its oxide (Maeng et al., Applied Physics Letters 96, 082905, 2010).", "limits": "There is no silicon channel, gate metal or fixed charge, and the layer was put at the interface by hand. The potentials have no explicit long-range electrostatics. PET-MAD's energies favour large dipoles more than r²SCAN's do, so it probably exaggerates differences between layers. The slab's free faces can set its gap. The melt's height is fixed by an assumed volume for each oxide, which the added thickness mostly repeats.", "note": "This is one small glass. Its step scatters from glass to glass by 0.6 to 1.2 V, depending on the layer, so only the mean of many is a prediction. A state's shares are as the DFT code divides it among the atoms, and another division would give other shares.", "zero_of_the_shifts": "The blank only adds HfO₂ to HfO₂, which should shift nothing, yet its vacuum step lies 0.26 ± 0.05 V from that of the stack with no layer, for an unknown cause. So the zero of these shifts is unsure by about that much, and those from the blank were mostly more negative than the measured ones.", "threshold_shift_of_all_cells_V": {"mean": 0.077, "standard_error": 0.066, "cells": 128, "mean_from_the_stack_with_no_layer": 0.342}, "r2SCAN": {"vacuum_step_hafnia_less_silica_eV": -0.705, "slab_gap_eV": 3.31, "highest_filled_state_shares": {"O": 0.95, "Si": 0.0, "Hf": 0.04, "Ga": 0.0, "Ti": 0.0}, "lowest_empty_state_shares": {"O": 0.19, "Si": 0.0, "Hf": 0.03, "Ga": 0.01, "Ti": 0.76}, "threshold_shift_V": -0.935, "largest_force_left_eV_per_angstrom": 0.092, "dopants": {"Ga": {"effective_coordination_number": 4.06, "oxygen_bond_angstrom": 1.856, "share_of_its_oxygens_on_Si": 0.35, "share_of_its_oxygens_on_Hf": 0.45}, "Ti": {"effective_coordination_number": 4.16, "oxygen_bond_angstrom": 1.87, "share_of_its_oxygens_on_Si": 0.2, "share_of_its_oxygens_on_Hf": 0.6}}, "Si_O_Si_bridges": 43, "oxygens_on_one_Si": 9, "O_O_bonds": 0}, "HSE06_on_that_structure": {"vacuum_step_hafnia_less_silica_eV": -0.759, "slab_gap_eV": 4.63}, "structure_from_the_learned_potentials": {"cell_angstrom": [10.5, 10.5, 28.0], "elements": "O O Si O Si O Si O O O O Si O Si O O Si O O O O O O Si O O O O Si O O O Si Si Si O O Si O O Si O Si O O Si Si O O Si O Si Si O Si Si O O O O O O O O O O O Si O O Si Si O O Hf Hf O O O Hf Hf O O O O Hf Hf O Hf O Hf Hf O O O O O O O Hf Hf O O O O O O O O O Hf Hf O O O Hf Hf O O Hf O Hf O O O O Hf O Hf Hf O Hf Hf O O O O O Hf O Hf O O O O O O Ga O O O Ti O Ga Ga Ga Ga Ti O O O Ga O O O", "tags": "000011001110110101010000001100001000010110110011101011110100011001001010111221221112122122212111212211112111122112121222212221112221122212121221111111111111111111111", "positions_angstrom": [[2.664, 7.051, 7.22], [5.564, 3.476, 7.692], [6.219, 0.589, 6.722], [2.446, 10.055, 8.632], [5.142, 2.49, 11.363], [7.528, 9.964, 10.062], [6.163, 3.412, 6.191], [1.375, 8.033, 5.187], [8.243, 7.19, 15.211], [4.897, 6.495, 11.94], [10.137, 8.265, 11.942], [8.824, 4.387, 7.009], [5.396, 8.887, 11.045], [6.347, 3.827, 13.685], [7.292, 1.156, 7.834], [0.723, 5.96, 11.345], [5.41, 6.345, 5.698], [4.064, 7.143, 9.551], [6.736, 7.254, 5.388], [0.005, 10.462, 9.545], [0.376, 8.959, 7.439], [8.032, 5.595, 7.689], [9.531, 3.603, 8.249], [0.558, 3.048, 8.271], [3.46, 4.846, 8.27], [6.916, 9.828, 5.987], [4.77, 5.225, 17.749], [6.002, 1.2, 10.493], [0.179, 8.973, 5.84], [4.008, 6.889, 5.004], [3.392, 2.081, 8.292], [5.607, 4.732, 5.374], [1.02, 5.367, 12.854], [7.649, 8.38, 6.179], [3.836, 6.4, 8.147], [9.908, 4.815, 5.868], [5.872, 1.86, 5.724], [10.295, 1.339, 10.366], [5.21, 6.528, 7.296], [1.102, 8.062, 9.77], [4.167, 6.075, 13.356], [7.77, 8.082, 7.789], [5.293, 7.302, 10.602], [9.256, 6.89, 9.735], [9.162, 8.438, 5.541], [3.307, 0.58, 7.669], [7.932, 6.821, 8.803], [8.723, 1.8, 10.03], [0.428, 3.862, 12.941], [0.934, 4.253, 5.763], [2.333, 10.388, 19.165], [4.21, 3.451, 8.555], [7.506, 0.969, 9.436], [6.32, 3.327, 12.117], [0.986, 9.387, 8.861], [6.402, 10.114, 11.25], [0.987, 2.714, 5.141], [4.592, 3.385, 10.142], [1.383, 4.032, 7.292], [1.86, 5.415, 5.13], [4.829, 0.07, 7.418], [0.162, 6.233, 13.966], [0.763, 2.574, 9.814], [2.594, 0.757, 6.214], [7.766, 3.491, 6.21], [5.16, 4.893, 13.945], [0.278, 0.039, 5.334], [2.464, 6.873, 5.6], [6.657, 6.788, 9.853], [0.528, 1.597, 7.523], [0.019, 7.292, 10.719], [1.073, 1.298, 5.993], [4.903, 10.386, 19.13], [9.613, 5.991, 17.196], [8.779, 5.234, 18.921], [2.484, 8.741, 22.576], [1.014, 8.744, 21.182], [1.796, 8.499, 14.443], [8.985, 8.752, 20.975], [2.486, 1.739, 22.575], [8.647, 8.732, 18.906], [10.246, 1.684, 17.342], [7.193, 5.175, 16.894], [1.339, 10.493, 22.996], [7.172, 10.324, 15.585], [2.485, 5.237, 22.573], [10.402, 3.491, 21.46], [9.846, 8.91, 17.195], [7.739, 5.243, 22.56], [3.783, 6.99, 22.946], [5.148, 6.992, 21.47], [3.504, 1.674, 18.804], [3.782, 10.49, 22.951], [5.006, 7.289, 19.381], [7.387, 1.912, 17.336], [2.456, 6.85, 18.984], [8.985, 1.742, 20.978], [2.022, 8.721, 17.15], [1.017, 5.24, 21.177], [5.146, 10.492, 21.472], [0.9, 6.993, 17.644], [7.67, 0.063, 18.991], [10.137, 10.46, 19.336], [7.549, 3.642, 19.066], [3.731, 8.746, 20.99], [4.198, 7.291, 14.426], [10.194, 7.087, 19.333], [10.073, 3.593, 19.274], [7.579, 6.89, 19.061], [6.261, 8.743, 21.176], [5.149, 3.491, 21.469], [1.296, 3.34, 16.785], [7.855, 4.414, 14.062], [6.263, 1.74, 21.183], [4.935, 3.226, 19.392], [10.404, 6.992, 21.458], [3.512, 8.688, 18.841], [9.036, 6.995, 22.928], [6.592, 10.49, 22.994], [7.738, 8.743, 22.561], [8.989, 5.244, 20.975], [5.974, 6.934, 17.711], [1.338, 3.492, 22.996], [9.034, 10.494, 22.938], [3.735, 1.738, 20.989], [3.881, 10.343, 14.99], [3.151, 1.596, 14.283], [9.96, 3.976, 15.706], [7.74, 1.741, 22.566], [10.4, 10.494, 21.463], [3.783, 3.487, 22.945], [6.302, 0.182, 17.507], [8.862, 1.886, 18.801], [6.263, 5.243, 21.175], [6.594, 3.495, 22.991], [1.341, 6.989, 22.991], [1.635, 5.345, 16.967], [9.033, 3.493, 22.931], [0.879, 10.495, 17.731], [3.735, 5.238, 20.989], [6.014, 3.478, 17.744], [1.017, 1.743, 21.181], [6.594, 6.994, 22.989], [4.899, 1.762, 17.292], [1.366, 0.964, 14.247], [4.076, 1.903, 12.408], [0.011, 1.039, 11.88], [8.456, 8.944, 15.764], [8.877, 1.702, 13.987], [9.644, 9.457, 14.36], [4.568, 8.364, 17.063], [3.306, 8.661, 15.343], [2.468, 3.51, 18.615], [7.153, 1.018, 14.216], [3.309, 5.14, 18.971], [9.542, 3.412, 14.008], [0.17, 8.047, 13.674], [8.63, 5.526, 15.695], [7.187, 8.67, 17.378], [2.621, 3.166, 15.337], [6.762, 0.005, 12.727], [10.265, 0.518, 13.569], [6.064, 2.478, 14.572], [2.655, 5.505, 13.085], [2.215, 1.414, 17.202]]}, "structure_after_r2SCAN": {"cell_angstrom": [10.5, 10.5, 28.0], "elements": "O O Si O Si O Si O O O O Si O Si O O Si O O O O O O Si O O O O Si O O O Si Si Si O O Si O O Si O Si O O Si Si O O Si O Si Si O Si Si O O O O O O O O O O O Si O O Si Si O O Hf Hf O O O Hf Hf O O O O Hf Hf O Hf O Hf Hf O O O O O O O Hf Hf O O O O O O O O O Hf Hf O O O Hf Hf O O Hf O Hf O O O O Hf O Hf Hf O Hf Hf O O O O O Hf O Hf O O O O O O Ga O O O Ti O Ga Ga Ga Ga Ti O O O Ga O O O", "tags": "000011001110110101010000001100001000010110110011101011110100011001001010111221221112122122212111212211112111122112121222212221112221122212121221111111111111111111111", "positions_angstrom": [[2.664, 7.051, 7.22], [5.564, 3.476, 7.692], [6.219, 0.589, 6.722], [2.446, 10.055, 8.632], [5.228, 2.457, 11.31], [7.586, 9.923, 9.98], [6.163, 3.412, 6.191], [1.375, 8.033, 5.187], [8.417, 7.204, 14.786], [5.052, 6.44, 11.841], [10.163, 8.16, 11.817], [8.824, 4.387, 7.009], [5.425, 8.885, 10.978], [6.598, 3.827, 13.482], [7.292, 1.156, 7.834], [0.882, 5.916, 11.209], [5.41, 6.345, 5.698], [4.091, 7.152, 9.533], [6.736, 7.254, 5.388], [0.0, 10.428, 9.514], [0.376, 8.959, 7.439], [8.032, 5.595, 7.689], [9.531, 3.603, 8.249], [0.558, 3.048, 8.271], [3.46, 4.846, 8.27], [6.916, 9.828, 5.987], [5.07, 5.199, 17.362], [6.055, 1.171, 10.407], [0.179, 8.973, 5.84], [4.008, 6.889, 5.004], [3.392, 2.081, 8.292], [5.607, 4.732, 5.374], [1.224, 5.31, 12.703], [7.649, 8.38, 6.179], [3.836, 6.4, 8.147], [9.908, 4.815, 5.868], [5.872, 1.86, 5.724], [10.381, 1.313, 10.338], [5.21, 6.528, 7.296], [1.178, 8.023, 9.698], [4.355, 5.989, 13.242], [7.77, 8.082, 7.789], [5.354, 7.304, 10.539], [9.342, 6.816, 9.638], [9.162, 8.438, 5.541], [3.307, 0.58, 7.669], [7.977, 6.817, 8.779], [8.785, 1.752, 10.066], [0.653, 3.805, 12.734], [0.934, 4.253, 5.763], [2.662, 10.405, 18.703], [4.21, 3.451, 8.555], [7.57, 0.948, 9.417], [6.487, 3.267, 11.946], [1.004, 9.37, 8.848], [6.459, 10.086, 11.157], [0.987, 2.714, 5.141], [4.602, 3.364, 10.135], [1.383, 4.032, 7.292], [1.86, 5.415, 5.13], [4.829, 0.07, 7.418], [0.356, 6.182, 13.824], [0.806, 2.576, 9.791], [2.594, 0.757, 6.214], [7.766, 3.491, 6.21], [5.376, 4.826, 13.789], [0.278, 0.039, 5.334], [2.464, 6.873, 5.6], [6.721, 6.794, 9.821], [0.528, 1.597, 7.523], [0.102, 7.213, 10.61], [1.073, 1.298, 5.993], [5.231, 10.391, 18.782], [9.882, 6.089, 16.776], [9.105, 5.207, 18.493], [2.834, 8.726, 22.153], [1.363, 8.728, 20.76], [2.085, 8.464, 14.049], [9.334, 8.737, 20.552], [2.836, 1.724, 22.152], [8.989, 8.692, 18.52], [10.568, 1.658, 16.947], [7.489, 5.171, 16.486], [1.688, 10.477, 22.574], [7.407, 10.27, 15.286], [2.835, 5.222, 22.15], [10.752, 3.475, 21.037], [10.189, 8.87, 16.817], [8.088, 5.227, 22.137], [4.133, 6.974, 22.523], [5.498, 6.976, 21.047], [3.844, 1.679, 18.392], [4.132, 10.475, 22.528], [5.33, 7.263, 18.981], [7.696, 1.847, 16.965], [2.774, 6.868, 18.596], [9.335, 1.726, 20.555], [2.36, 8.706, 16.741], [1.366, 5.224, 20.754], [5.496, 10.476, 21.05], [1.196, 7.018, 17.258], [8.013, 0.02, 18.618], [10.495, 10.438, 18.906], [7.892, 3.626, 18.616], [4.08, 8.73, 20.567], [4.452, 7.171, 14.328], [10.526, 7.064, 18.933], [10.432, 3.585, 18.808], [7.902, 6.844, 18.676], [6.61, 8.727, 20.754], [5.499, 3.475, 21.047], [1.516, 3.351, 16.509], [8.119, 4.426, 13.72], [6.612, 1.724, 20.76], [5.308, 3.169, 18.95], [10.753, 6.976, 21.036], [3.842, 8.683, 18.458], [9.385, 6.979, 22.505], [6.942, 10.474, 22.572], [8.087, 8.727, 22.139], [9.338, 5.228, 20.552], [6.29, 6.897, 17.323], [1.688, 3.476, 22.574], [9.383, 10.479, 22.515], [4.084, 1.723, 20.566], [4.182, 10.274, 14.761], [3.347, 1.589, 14.336], [10.178, 3.952, 15.455], [8.09, 1.725, 22.143], [10.75, 10.479, 21.04], [4.132, 3.471, 22.523], [6.596, 0.126, 17.184], [9.172, 1.854, 18.398], [6.612, 5.227, 20.753], [6.943, 3.479, 22.568], [1.69, 6.973, 22.568], [1.886, 5.333, 16.689], [9.383, 3.478, 22.508], [1.208, 10.492, 17.276], [4.084, 5.222, 20.567], [6.349, 3.443, 17.284], [1.366, 1.727, 20.758], [6.944, 6.978, 22.567], [5.197, 1.72, 16.848], [1.557, 0.936, 14.291], [4.243, 1.878, 12.426], [0.322, 1.0, 11.8], [8.677, 8.898, 15.445], [9.092, 1.666, 13.767], [9.93, 9.429, 14.166], [4.931, 8.406, 16.732], [3.558, 8.632, 15.062], [2.79, 3.482, 18.269], [7.367, 1.04, 14.018], [3.601, 5.149, 18.556], [9.76, 3.36, 13.776], [0.406, 8.006, 13.462], [8.926, 5.578, 15.293], [7.522, 8.624, 17.034], [2.811, 3.336, 15.041], [6.881, -0.002, 12.599], [10.524, 0.503, 13.474], [6.393, 2.543, 14.465], [2.843, 5.466, 12.934], [2.584, 1.418, 16.711]]}, "run_times": ["melt and quench of 2 cells with the learned potential PET-MAD, 64 runs (165 atoms): 2,139 to 5,651 s each on 4 vCPUs (AMD EPYC, Intel Xeon).", "r²SCAN relaxation, 128 runs (165 atoms): 107 to 778 s each on 16 vCPUs (AMD EPYC, Intel Xeon).", "HSE06 single point, 4 runs (165 atoms): 545 to 797 s each on 16 vCPUs (AMD EPYC)."]}